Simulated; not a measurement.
{"material": "amorphous La₀.₉Sn₀.₁O₁.₅₅ on GaN", "family": "amorphous insulators on GaN and silicon carbide", "design": {"channel": "GaN", "host": "La", "guest": "Sn", "share": 0.1, "nitrogen": 0}, "what": "one periodic stack of amorphous La₀.₉Sn₀.₁O₁.₅₅ and GaN(0001), with two interfaces", "formula": "Ga120La34Sn4H18N120O68", "method": "Quenched from the melt with the learned potential PET-MAD, and partly relaxed in r²SCAN with the channel's inner planes held. The barriers use this stack's line-up, HSE06 edges for the channel, and dielectric-dependent PBE0 edges for the vibrating glass. The channel is two mirrored halves, whose backs are capped with hydrogen and face each other across a gap.", "check_against_measurements": {"summary": "Barriers for holes were compared with 18 photoemission values from three groups, mostly of simple oxides on GaN. A change of insulator within one group's values was 0.63 eV off, against 1.03 eV for predicting no change, but among the metal oxides alone it was hardly better than predicting no change. Barriers for electrons failed the same check (1.6 eV off, no better than no change), and oxynitrides, the interface's own dipole and the other properties are unchecked.", "properties": {"barrier for holes": {"bar": "missed, with an error in a change of 0.63 eV, where 0.5 was allowed and predicting no change gives 1.03", "least_change_taken_as_resolved": "0.65 eV"}}, "failed": {"barrier for electrons": "an error in a change of 1.63 eV, against a bar of 0.50 and 1.60 for predicting no change"}}, "known_limit": "Against 12 measured cases on GaN and SiC, ten of this method's conduction edges were within about 0.8 eV, as often high as low. MgO's was about 3 eV too low, and that of an oxide of Al and Ti 1.5 eV too high. So a change in the barrier for electrons between insulators was no better than predicting none.", "caveats": ["By our own rule, a cell is partly crystallised if its cations' strongest Bragg peak is over half a perfect crystal's. Glassy ones have 0.15 to 0.4 of it, and some lie between.", "The hybrid's gaps of these glasses can miss those of real films by about 2 eV either way. Silica's is 9.9 eV against a measured 8.9 (Afanas'ev and Stesmans, 2000), and MgO's barriers on GaN are 2.3 eV for holes and 0.1 for electrons, against a measured 1.2 and 2.8 (Supardan and colleagues, 2019)."], "against_photoemission": "This very pair wasn't compared. In the check's La₂O₃ on GaN, the barrier for holes is 0.97 eV below one group's measured value. This design may miss by another amount.", "quench_ps": 13.8, "partly_crystallised": false, "strongest_bragg_peak_of_the_cations": 0.273, "barriers_ev": {"electrons": 1.361, "holes": 0.277}, "r2scan_gap_at_one_k_point_ev": 2.184, "largest_force_left_ev_angstrom": 0.104, "structure_from_learned_potential": {"lattice_angstrom": [[9.567, 5.524, 0.0], [-9.567, 5.524, 0.0], [0.0, 0.0, 47.264]], "sites_fractional": [["Ga", 0.0012, 0.4986, 0.5933], ["Ga", 0.1605, 0.8302, 0.595], ["Ga", 0.0029, 0.0021, 0.593], ["Ga", 0.1658, 0.3383, 0.5798], ["Ga", 0.3293, 0.6703, 0.5985], ["Ga", 0.3379, 0.1718, 0.5945], ["Ga", 0.4891, 0.4997, 0.5936], ["Ga", 0.6723, 0.8319, 0.5954], ["Ga", 0.499, 0.9995, 0.5952], ["Ga", 0.6691, 0.3288, 0.5927], ["Ga", 0.8286, 0.6609, 0.5947], ["Ga", 0.838, 0.1626, 0.5929], ["N", 0.1662, 0.667, 0.5809], ["N", 0.3305, 0.0006, 0.5813], ["N", 0.1705, 0.1706, 0.5791], ["N", 0.3308, 0.5088, 0.5788], ["N", 0.5009, 0.8314, 0.5824], ["N", 0.5034, 0.3365, 0.5807], ["N", 0.6621, 0.6618, 0.5807], ["N", 0.8354, 0.9974, 0.5796], ["N", 0.6685, 0.1619, 0.5803], ["N", 0.8342, 0.4982, 0.5803], ["N", 0.9947, 0.8309, 0.5806], ["N", 0.9958, 0.3325, 0.5775], ["Ga", 0.1677, 0.6671, 0.5394], ["Ga", 0.3331, 0.9994, 0.5395], ["Ga", 0.1672, 0.163, 0.5371], ["Ga", 0.3379, 0.5062, 0.5372], ["Ga", 0.5003, 0.833, 0.5402], ["Ga", 0.5006, 0.3338, 0.539], ["Ga", 0.6671, 0.6669, 0.5392], ["Ga", 0.8329, 0.999, 0.5386], ["Ga", 0.6661, 0.1652, 0.5388], ["Ga", 0.8334, 0.5004, 0.5388], ["Ga", 0.9992, 0.832, 0.5391], ["Ga", 0.9953, 0.3333, 0.5364], ["N", 0.0, 0.5, 0.5251], ["N", 0.1667, 0.8333, 0.5251], ["N", 0.0, 0.0, 0.5251], ["N", 0.1667, 0.3333, 0.5251], ["N", 0.3333, 0.6667, 0.5251], ["N", 0.3333, 0.1667, 0.5251], ["N", 0.5, 0.5, 0.5251], ["N", 0.6667, 0.8333, 0.5251], ["N", 0.5, 0.0, 0.5251], ["N", 0.6667, 0.3333, 0.5251], ["N", 0.8333, 0.6667, 0.5251], ["N", 0.8333, 0.1667, 0.5251], ["Ga", 0.0, 0.5, 0.4837], ["Ga", 0.1667, 0.8333, 0.4837], ["Ga", 0.0, 0.0, 0.4837], ["Ga", 0.1667, 0.3333, 0.4837], ["Ga", 0.3333, 0.6667, 0.4837], ["Ga", 0.3333, 0.1667, 0.4837], ["Ga", 0.5, 0.5, 0.4837], ["Ga", 0.6667, 0.8333, 0.4837], ["Ga", 0.5, 0.0, 0.4837], ["Ga", 0.6667, 0.3333, 0.4837], ["Ga", 0.8333, 0.6667, 0.4837], ["Ga", 0.8333, 0.1667, 0.4837], ["N", 0.1667, 0.6667, 0.4702], ["N", 0.3333, 1.0, 0.4702], ["N", 0.1667, 0.1667, 0.4702], ["N", 0.3333, 0.5, 0.4702], ["N", 0.5, 0.8333, 0.4702], ["N", 0.5, 0.3333, 0.4702], ["N", 0.6667, 0.6667, 0.4702], ["N", 0.8333, 1.0, 0.4702], ["N", 0.6667, 0.1667, 0.4702], ["N", 0.8333, 0.5, 0.4702], ["N", 0.0, 0.8333, 0.4702], ["N", 1.0, 0.3333, 0.4702], ["Ga", 0.1667, 0.6667, 0.4288], ["Ga", 0.3333, 1.0, 0.4288], ["Ga", 0.1667, 0.1667, 0.4288], ["Ga", 0.3333, 0.5, 0.4288], ["Ga", 0.5, 0.8333, 0.4288], ["Ga", 0.5, 0.3333, 0.4288], ["Ga", 0.6667, 0.6667, 0.4288], ["Ga", 0.8333, 1.0, 0.4288], ["Ga", 0.6667, 0.1667, 0.4288], ["Ga", 0.8333, 0.5, 0.4288], ["Ga", 0.0, 0.8333, 0.4288], ["Ga", 1.0, 0.3333, 0.4288], ["N", 0.0, 0.5, 0.4152], ["N", 0.1667, 0.8333, 0.4152], ["N", 0.0, 0.0, 0.4152], ["N", 0.1667, 0.3333, 0.4152], ["N", 0.3333, 0.6667, 0.4152], ["N", 0.3333, 0.1667, 0.4152], ["N", 0.5, 0.5, 0.4152], ["N", 0.6667, 0.8333, 0.4152], ["N", 0.5, 0.0, 0.4152], ["N", 0.6667, 0.3333, 0.4152], ["N", 0.8333, 0.6667, 0.4152], ["N", 0.8333, 0.1667, 0.4152], ["Ga", 0.0, 0.5, 0.3738], ["Ga", 0.1667, 0.8333, 0.3738], ["Ga", 0.0, 0.0, 0.3738], ["Ga", 0.1667, 0.3333, 0.3738], ["Ga", 0.3333, 0.6667, 0.3738], ["Ga", 0.3333, 0.1667, 0.3738], ["Ga", 0.5, 0.5, 0.3738], ["Ga", 0.6667, 0.8333, 0.3738], ["Ga", 0.5, 0.0, 0.3738], ["Ga", 0.6667, 0.3333, 0.3738], ["Ga", 0.8333, 0.6667, 0.3738], ["Ga", 0.8333, 0.1667, 0.3738], ["N", 0.1667, 0.6667, 0.3603], ["N", 0.3333, 1.0, 0.3603], ["N", 0.1667, 0.1667, 0.3603], ["N", 0.3333, 0.5, 0.3603], ["N", 0.5, 0.8333, 0.3603], ["N", 0.5, 0.3333, 0.3603], ["N", 0.6667, 0.6667, 0.3603], ["N", 0.8333, 1.0, 0.3603], ["N", 0.6667, 0.1667, 0.3603], ["N", 0.8333, 0.5, 0.3603], ["N", 0.0, 0.8333, 0.3603], ["N", 1.0, 0.3333, 0.3603], ["H", 0.3333, 1.0, 0.3387], ["H", 0.1667, 0.1667, 0.3387], ["H", 0.3333, 0.5, 0.3387], ["H", 0.5, 0.8333, 0.3387], ["H", 0.6667, 0.6667, 0.3387], ["H", 0.6667, 0.1667, 0.3387], ["H", 0.8333, 0.5, 0.3387], ["H", 0.0, 0.8333, 0.3387], ["H", 1.0, 0.3333, 0.3387], ["Ga", 0.9951, 0.4933, 0.9994], ["Ga", 0.1597, 0.8252, 0.0004], ["Ga", 0.017, 0.0008, 0.002], ["Ga", 0.1619, 0.3261, 0.0012], ["Ga", 0.3356, 0.6626, 0.0118], ["Ga", 0.338, 0.1656, 0.9987], ["Ga", 0.4972, 0.4908, 0.0002], ["Ga", 0.6671, 0.8279, 0.001], ["Ga", 0.4873, 0.9866, 0.9976], ["Ga", 0.6697, 0.3262, 0.9986], ["Ga", 0.8273, 0.6654, 0.9998], ["Ga", 0.8236, 0.1512, 0.9978], ["N", 0.1647, 0.6591, 0.0144], ["N", 0.3272, 0.993, 0.0131], ["N", 0.1763, 0.1708, 0.015], ["N", 0.3314, 0.4926, 0.0145], ["N", 0.5028, 0.8317, 0.0148], ["N", 0.5051, 0.3304, 0.0135], ["N", 0.6597, 0.6597, 0.0141], ["N", 0.8389, 0.994, 0.0125], ["N", 0.6583, 0.1525, 0.0122], ["N", 0.8328, 0.4996, 0.0128], ["N", 0.9959, 0.8252, 0.0147], ["N", 0.9905, 0.3234, 0.0125], ["Ga", 0.1631, 0.666, 0.0563], ["Ga", 0.333, 0.9998, 0.0544], ["Ga", 0.1687, 0.167, 0.0556], ["Ga", 0.3335, 0.4957, 0.0565], ["Ga", 0.5038, 0.8373, 0.0564], ["Ga", 0.501, 0.3323, 0.0546], ["Ga", 0.6661, 0.6656, 0.0552], ["Ga", 0.8349, 0.0003, 0.0545], ["Ga", 0.6657, 0.165, 0.054], ["Ga", 0.8326, 0.4999, 0.0544], ["Ga", 0.999, 0.832, 0.0555], ["Ga", 0.9979, 0.3317, 0.0544], ["N", 0.0, 0.5, 0.0685], ["N", 0.1667, 0.8333, 0.0685], ["N", 0.0, 0.0, 0.0685], ["N", 0.1667, 0.3333, 0.0685], ["N", 0.3333, 0.6667, 0.0685], ["N", 0.3333, 0.1667, 0.0685], ["N", 0.5, 0.5, 0.0685], ["N", 0.6667, 0.8333, 0.0685], ["N", 0.5, 0.0, 0.0685], ["N", 0.6667, 0.3333, 0.0685], ["N", 0.8333, 0.6667, 0.0685], ["N", 0.8333, 0.1667, 0.0685], ["Ga", 0.0, 0.5, 0.1099], ["Ga", 0.1667, 0.8333, 0.1099], ["Ga", 0.0, 0.0, 0.1099], ["Ga", 0.1667, 0.3333, 0.1099], ["Ga", 0.3333, 0.6667, 0.1099], ["Ga", 0.3333, 0.1667, 0.1099], ["Ga", 0.5, 0.5, 0.1099], ["Ga", 0.6667, 0.8333, 0.1099], ["Ga", 0.5, 0.0, 0.1099], ["Ga", 0.6667, 0.3333, 0.1099], ["Ga", 0.8333, 0.6667, 0.1099], ["Ga", 0.8333, 0.1667, 0.1099], ["N", 0.1667, 0.6667, 0.1234], ["N", 0.3333, 1.0, 0.1234], ["N", 0.1667, 0.1667, 0.1234], ["N", 0.3333, 0.5, 0.1234], ["N", 0.5, 0.8333, 0.1234], ["N", 0.5, 0.3333, 0.1234], ["N", 0.6667, 0.6667, 0.1234], ["N", 0.8333, 1.0, 0.1234], ["N", 0.6667, 0.1667, 0.1234], ["N", 0.8333, 0.5, 0.1234], ["N", 0.0, 0.8333, 0.1234], ["N", 1.0, 0.3333, 0.1234], ["Ga", 0.1667, 0.6667, 0.1649], ["Ga", 0.3333, 1.0, 0.1649], ["Ga", 0.1667, 0.1667, 0.1649], ["Ga", 0.3333, 0.5, 0.1649], ["Ga", 0.5, 0.8333, 0.1649], ["Ga", 0.5, 0.3333, 0.1649], ["Ga", 0.6667, 0.6667, 0.1649], ["Ga", 0.8333, 1.0, 0.1649], ["Ga", 0.6667, 0.1667, 0.1649], ["Ga", 0.8333, 0.5, 0.1649], ["Ga", 0.0, 0.8333, 0.1649], ["Ga", 1.0, 0.3333, 0.1649], ["N", 0.0, 0.5, 0.1784], ["N", 0.1667, 0.8333, 0.1784], ["N", 0.0, 0.0, 0.1784], ["N", 0.1667, 0.3333, 0.1784], ["N", 0.3333, 0.6667, 0.1784], ["N", 0.3333, 0.1667, 0.1784], ["N", 0.5, 0.5, 0.1784], ["N", 0.6667, 0.8333, 0.1784], ["N", 0.5, 0.0, 0.1784], ["N", 0.6667, 0.3333, 0.1784], ["N", 0.8333, 0.6667, 0.1784], ["N", 0.8333, 0.1667, 0.1784], ["Ga", 0.0, 0.5, 0.2198], ["Ga", 0.1667, 0.8333, 0.2198], ["Ga", 0.0, 0.0, 0.2198], ["Ga", 0.1667, 0.3333, 0.2198], ["Ga", 0.3333, 0.6667, 0.2198], ["Ga", 0.3333, 0.1667, 0.2198], ["Ga", 0.5, 0.5, 0.2198], ["Ga", 0.6667, 0.8333, 0.2198], ["Ga", 0.5, 0.0, 0.2198], ["Ga", 0.6667, 0.3333, 0.2198], ["Ga", 0.8333, 0.6667, 0.2198], ["Ga", 0.8333, 0.1667, 0.2198], ["N", 0.1667, 0.6667, 0.2333], ["N", 0.3333, 1.0, 0.2333], ["N", 0.1667, 0.1667, 0.2333], ["N", 0.3333, 0.5, 0.2333], ["N", 0.5, 0.8333, 0.2333], ["N", 0.5, 0.3333, 0.2333], ["N", 0.6667, 0.6667, 0.2333], ["N", 0.8333, 1.0, 0.2333], ["N", 0.6667, 0.1667, 0.2333], ["N", 0.8333, 0.5, 0.2333], ["N", 0.0, 0.8333, 0.2333], ["N", 1.0, 0.3333, 0.2333], ["H", 0.3333, 1.0, 0.2549], ["H", 0.1667, 0.1667, 0.2549], ["H", 0.3333, 0.5, 0.2549], ["H", 0.5, 0.8333, 0.2549], ["H", 0.6667, 0.6667, 0.2549], ["H", 0.6667, 0.1667, 0.2549], ["H", 0.8333, 0.5, 0.2549], ["H", 0.0, 0.8333, 0.2549], ["H", 1.0, 0.3333, 0.2549], ["O", 0.8763, 0.4095, 0.8013], ["O", 0.4823, 0.0813, 0.9079], ["O", 0.435, 0.48, 0.6312], ["La", 0.9049, 0.1299, 0.715], ["O", 0.1746, 0.4583, 0.9132], ["O", 0.4159, 0.496, 0.7437], ["O", 0.9387, 0.1182, 0.8141], ["O", 0.018, 0.1609, 0.9144], ["O", 0.1525, 0.5514, 0.7108], ["O", 0.5958, 0.2814, 0.84], ["La", 0.9322, 0.0907, 0.8663], ["La", 0.5123, 0.0521, 0.8561], ["O", 0.9063, 0.6117, 0.7502], ["O", 0.5672, 0.0116, 0.8096], ["La", 0.4679, 0.5419, 0.7943], ["O", 0.1885, 0.7238, 0.908], ["La", 0.855, 0.6493, 0.7994], ["La", 0.9126, 0.8504, 0.659], ["O", 0.8098, 0.641, 0.6339], ["O", 0.8194, 0.2681, 0.7416], ["O", 0.3947, 0.8951, 0.6975], ["O", 0.4872, 0.9983, 0.6339], ["La", 0.0132, 0.4734, 0.7513], ["O", 0.0274, 0.8655, 0.9093], ["La", 0.5337, 0.8438, 0.6604], ["La", 0.1054, 0.6361, 0.668], ["O", 0.245, 0.5745, 0.7855], ["O", 0.0895, 0.835, 0.688], ["O", 0.969, 0.9185, 0.8465], ["La", 0.6012, 0.9672, 0.9248], ["O", 0.1572, 0.3428, 0.9629], ["O", 0.1404, 0.7869, 0.9625], ["La", 0.6444, 0.2609, 0.7903], ["O", 0.438, 0.9192, 0.9606], ["O", 0.0695, 0.2557, 0.7481], ["La", 0.11, 0.0316, 0.8038], ["O", 0.1174, 0.2141, 0.6882], ["O", 0.7475, 0.8897, 0.8977], ["La", 0.8403, 0.4013, 0.8568], ["O", 0.5315, 0.1288, 0.7503], ["La", 0.5659, 0.3205, 0.9276], ["O", 0.5399, 0.7102, 0.6983], ["La", 0.0236, 0.8376, 0.7347], ["O", 0.087, 0.0173, 0.9656], ["La", 0.2574, 0.9828, 0.9339], ["Sn", 0.2088, 0.3065, 0.9256], ["La", 0.7063, 0.703, 0.8647], ["O", 0.9103, 0.8726, 0.776], ["O", 0.8637, 0.4431, 0.6811], ["La", 0.3119, 0.0074, 0.6593], ["O", 0.6703, 0.5749, 0.91], ["O", 0.0797, 0.5056, 0.848], ["La", 0.9153, 0.3119, 0.9315], ["O", 0.566, 0.7635, 0.764], ["O", 0.8897, 0.1816, 0.6308], ["La", 0.0939, 0.3576, 0.8121], ["O", 0.136, 0.8196, 0.6333], ["O", 0.2846, 0.0507, 0.8451], ["O", 0.6742, 0.3127, 0.6323], ["O", 0.3943, 0.1558, 0.7015], ["La", 0.9356, 0.6415, 0.929], ["La", 0.3121, 0.8039, 0.8003], ["La", 0.3701, 0.6891, 0.7302], ["O", 0.4559, 0.542, 0.8504], ["Sn", 0.3593, 0.0032, 0.73], ["O", 0.8614, 0.6239, 0.8522], ["O", 0.7456, 0.1521, 0.6829], ["O", 0.336, 0.8069, 0.8499], ["O", 0.7122, 0.3287, 0.9611], ["La", 0.2725, 0.2756, 0.7298], ["O", 0.804, 0.6913, 0.9612], ["La", 0.2555, 0.6556, 0.9461], ["O", 0.6855, 0.7315, 0.8164], ["La", 0.9004, 0.9462, 0.9383], ["O", 0.4639, 0.701, 0.9186], ["O", 0.3187, 0.6784, 0.6375], ["La", 0.2829, 0.5921, 0.8721], ["O", 0.6301, 0.4736, 0.7826], ["Sn", 0.5977, 0.6522, 0.9385], ["O", 0.2207, 0.0531, 0.751], ["O", 0.6165, 0.4666, 0.7015], ["La", 0.6559, 0.6486, 0.7293], ["La", 0.6659, 0.2834, 0.7112], ["O", 0.4805, 0.4817, 0.9607], ["O", 0.0042, 0.4647, 0.6316], ["La", 0.7335, 0.9299, 0.7928], ["La", 0.1717, 0.2708, 0.644], ["O", 0.3864, 0.18, 0.9613], ["O", 0.0418, 0.0376, 0.6314], ["O", 0.34, 0.2704, 0.9058], ["O", 0.3353, 0.1981, 0.6335], ["O", 0.8234, 0.4246, 0.9061], ["O", 0.2799, 0.2979, 0.8048], ["O", 0.1067, 0.8058, 0.809], ["O", 0.1508, 0.2931, 0.8571], ["La", 0.1071, 0.8203, 0.861], ["La", 0.6035, 0.4634, 0.6538], ["O", 0.7598, 0.1579, 0.877], ["O", 0.0147, 0.5067, 0.9603], ["O", 0.8619, 0.8858, 0.709], ["O", 0.2619, 0.8213, 0.7512], ["Sn", 0.8308, 0.3003, 0.6515], ["La", 0.3587, 0.2919, 0.8522], ["O", 0.6543, 0.8246, 0.9614], ["O", 0.8018, 0.1105, 0.9586], ["O", 0.705, 0.8378, 0.6338]]}, "structure_after_r2scan": {"lattice_angstrom": [[9.567, 5.524, 0.0], [-9.567, 5.524, 0.0], [0.0, 0.0, 47.264]], "sites_fractional": [["Ga", 0.0021, 0.5005, 0.5935], ["Ga", 0.1612, 0.8324, 0.5948], ["Ga", 0.0039, 0.0049, 0.5934], ["Ga", 0.166, 0.3391, 0.5805], ["Ga", 0.3299, 0.6729, 0.5986], ["Ga", 0.3382, 0.1745, 0.5945], ["Ga", 0.4905, 0.5023, 0.5939], ["Ga", 0.6722, 0.8341, 0.5953], ["Ga", 0.499, 0.0015, 0.5953], ["Ga", 0.6693, 0.3308, 0.5926], ["Ga", 0.8297, 0.6638, 0.595], ["Ga", 0.8374, 0.1639, 0.593], ["N", 0.1665, 0.6687, 0.5806], ["N", 0.3311, 0.003, 0.5811], ["N", 0.1711, 0.172, 0.5788], ["N", 0.331, 0.5097, 0.579], ["N", 0.5012, 0.8336, 0.5821], ["N", 0.5041, 0.3387, 0.5805], ["N", 0.6631, 0.6642, 0.5805], ["N", 0.8363, 0.9996, 0.5795], ["N", 0.6688, 0.164, 0.5801], ["N", 0.8352, 0.5006, 0.5802], ["N", 0.9952, 0.8334, 0.5804], ["N", 0.9963, 0.3339, 0.5775], ["Ga", 0.1677, 0.6674, 0.5396], ["Ga", 0.3331, 0.9998, 0.5397], ["Ga", 0.1673, 0.1635, 0.5373], ["Ga", 0.3378, 0.5063, 0.5376], ["Ga", 0.5003, 0.8334, 0.5404], ["Ga", 0.5008, 0.3342, 0.5392], ["Ga", 0.6672, 0.6672, 0.5395], ["Ga", 0.8331, 0.9992, 0.5388], ["Ga", 0.6661, 0.1654, 0.539], ["Ga", 0.8336, 0.5009, 0.5391], ["Ga", 0.999, 0.8323, 0.5393], ["Ga", 0.9956, 0.3335, 0.5367], ["N", 0.0, 0.5, 0.5251], ["N", 0.1667, 0.8333, 0.5251], ["N", 0.0, 0.0, 0.5251], ["N", 0.1667, 0.3333, 0.5251], ["N", 0.3333, 0.6667, 0.5251], ["N", 0.3333, 0.1667, 0.5251], ["N", 0.5, 0.5, 0.5251], ["N", 0.6667, 0.8333, 0.5251], ["N", 0.5, 0.0, 0.5251], ["N", 0.6667, 0.3333, 0.5251], ["N", 0.8333, 0.6667, 0.5251], ["N", 0.8333, 0.1667, 0.5251], ["Ga", 0.0, 0.5, 0.4837], ["Ga", 0.1667, 0.8333, 0.4837], ["Ga", 0.0, 0.0, 0.4837], ["Ga", 0.1667, 0.3333, 0.4837], ["Ga", 0.3333, 0.6667, 0.4837], ["Ga", 0.3333, 0.1667, 0.4837], ["Ga", 0.5, 0.5, 0.4837], ["Ga", 0.6667, 0.8333, 0.4837], ["Ga", 0.5, 0.0, 0.4837], ["Ga", 0.6667, 0.3333, 0.4837], ["Ga", 0.8333, 0.6667, 0.4837], ["Ga", 0.8333, 0.1667, 0.4837], ["N", 0.1667, 0.6667, 0.4702], ["N", 0.3333, 1.0, 0.4702], ["N", 0.1667, 0.1667, 0.4702], ["N", 0.3333, 0.5, 0.4702], ["N", 0.5, 0.8333, 0.4702], ["N", 0.5, 0.3333, 0.4702], ["N", 0.6667, 0.6667, 0.4702], ["N", 0.8333, 1.0, 0.4702], ["N", 0.6667, 0.1667, 0.4702], ["N", 0.8333, 0.5, 0.4702], ["N", 0.0, 0.8333, 0.4702], ["N", 1.0, 0.3333, 0.4702], ["Ga", 0.1667, 0.6667, 0.4288], ["Ga", 0.3333, 1.0, 0.4288], ["Ga", 0.1667, 0.1667, 0.4288], ["Ga", 0.3333, 0.5, 0.4288], ["Ga", 0.5, 0.8333, 0.4288], ["Ga", 0.5, 0.3333, 0.4288], ["Ga", 0.6667, 0.6667, 0.4288], ["Ga", 0.8333, 1.0, 0.4288], ["Ga", 0.6667, 0.1667, 0.4288], ["Ga", 0.8333, 0.5, 0.4288], ["Ga", 0.0, 0.8333, 0.4288], ["Ga", 1.0, 0.3333, 0.4288], ["N", 0.0, 0.5, 0.4152], ["N", 0.1667, 0.8333, 0.4152], ["N", 0.0, 0.0, 0.4152], ["N", 0.1667, 0.3333, 0.4152], ["N", 0.3333, 0.6667, 0.4152], ["N", 0.3333, 0.1667, 0.4152], ["N", 0.5, 0.5, 0.4152], ["N", 0.6667, 0.8333, 0.4152], ["N", 0.5, 0.0, 0.4152], ["N", 0.6667, 0.3333, 0.4152], ["N", 0.8333, 0.6667, 0.4152], ["N", 0.8333, 0.1667, 0.4152], ["Ga", 0.0, 0.5, 0.3738], ["Ga", 0.1667, 0.8333, 0.3738], ["Ga", 0.0, 0.0, 0.3738], ["Ga", 0.1667, 0.3333, 0.3738], ["Ga", 0.3333, 0.6667, 0.3738], ["Ga", 0.3333, 0.1667, 0.3738], ["Ga", 0.5, 0.5, 0.3738], ["Ga", 0.6667, 0.8333, 0.3738], ["Ga", 0.5, 0.0, 0.3738], ["Ga", 0.6667, 0.3333, 0.3738], ["Ga", 0.8333, 0.6667, 0.3738], ["Ga", 0.8333, 0.1667, 0.3738], ["N", 0.1667, 0.6667, 0.3603], ["N", 0.3333, 1.0, 0.3603], ["N", 0.1667, 0.1667, 0.3603], ["N", 0.3333, 0.5, 0.3603], ["N", 0.5, 0.8333, 0.3603], ["N", 0.5, 0.3333, 0.3603], ["N", 0.6667, 0.6667, 0.3603], ["N", 0.8333, 1.0, 0.3603], ["N", 0.6667, 0.1667, 0.3603], ["N", 0.8333, 0.5, 0.3603], ["N", 0.0, 0.8333, 0.3603], ["N", 1.0, 0.3333, 0.3603], ["H", 0.3333, 1.0, 0.3387], ["H", 0.1667, 0.1667, 0.3387], ["H", 0.3333, 0.5, 0.3387], ["H", 0.5, 0.8333, 0.3387], ["H", 0.6667, 0.6667, 0.3387], ["H", 0.6667, 0.1667, 0.3387], ["H", 0.8333, 0.5, 0.3387], ["H", 0.0, 0.8333, 0.3387], ["H", 1.0, 0.3333, 0.3387], ["Ga", 0.996, 0.4975, 0.9989], ["Ga", 0.1613, 0.8304, 1.0], ["Ga", 0.0182, 0.0056, 0.0015], ["Ga", 0.1637, 0.3305, 0.0006], ["Ga", 0.3371, 0.6663, 0.0112], ["Ga", 0.339, 0.1701, 0.9984], ["Ga", 0.4994, 0.4957, 0.9999], ["Ga", 0.6684, 0.832, 0.0005], ["Ga", 0.4887, 0.9912, 0.9973], ["Ga", 0.6704, 0.33, 0.9983], ["Ga", 0.8293, 0.6703, 0.9992], ["Ga", 0.825, 0.1557, 0.9975], ["N", 0.1663, 0.6631, 0.014], ["N", 0.3286, 0.9973, 0.0132], ["N", 0.1774, 0.1751, 0.015], ["N", 0.3332, 0.4963, 0.0145], ["N", 0.5041, 0.8354, 0.0147], ["N", 0.5065, 0.3349, 0.0134], ["N", 0.6617, 0.6641, 0.014], ["N", 0.84, 0.9979, 0.0125], ["N", 0.6599, 0.1565, 0.0122], ["N", 0.834, 0.5036, 0.0128], ["N", 0.9976, 0.8299, 0.0146], ["N", 0.9922, 0.3276, 0.0124], ["Ga", 0.1631, 0.6663, 0.0558], ["Ga", 0.3331, 0.0004, 0.0542], ["Ga", 0.1689, 0.1677, 0.0554], ["Ga", 0.3336, 0.4963, 0.0562], ["Ga", 0.504, 0.8378, 0.0561], ["Ga", 0.5012, 0.333, 0.0543], ["Ga", 0.6663, 0.6661, 0.0549], ["Ga", 0.8352, 0.0008, 0.0542], ["Ga", 0.6657, 0.1655, 0.0537], ["Ga", 0.8327, 0.5006, 0.0541], ["Ga", 0.999, 0.8325, 0.0551], ["Ga", 0.9978, 0.3321, 0.054], ["N", 0.0, 0.5, 0.0685], ["N", 0.1667, 0.8333, 0.0685], ["N", 0.0, 0.0, 0.0685], ["N", 0.1667, 0.3333, 0.0685], ["N", 0.3333, 0.6667, 0.0685], ["N", 0.3333, 0.1667, 0.0685], ["N", 0.5, 0.5, 0.0685], ["N", 0.6667, 0.8333, 0.0685], ["N", 0.5, 0.0, 0.0685], ["N", 0.6667, 0.3333, 0.0685], ["N", 0.8333, 0.6667, 0.0685], ["N", 0.8333, 0.1667, 0.0685], ["Ga", 0.0, 0.5, 0.1099], ["Ga", 0.1667, 0.8333, 0.1099], ["Ga", 0.0, 0.0, 0.1099], ["Ga", 0.1667, 0.3333, 0.1099], ["Ga", 0.3333, 0.6667, 0.1099], ["Ga", 0.3333, 0.1667, 0.1099], ["Ga", 0.5, 0.5, 0.1099], ["Ga", 0.6667, 0.8333, 0.1099], ["Ga", 0.5, 0.0, 0.1099], ["Ga", 0.6667, 0.3333, 0.1099], ["Ga", 0.8333, 0.6667, 0.1099], ["Ga", 0.8333, 0.1667, 0.1099], ["N", 0.1667, 0.6667, 0.1234], ["N", 0.3333, 1.0, 0.1234], ["N", 0.1667, 0.1667, 0.1234], ["N", 0.3333, 0.5, 0.1234], ["N", 0.5, 0.8333, 0.1234], ["N", 0.5, 0.3333, 0.1234], ["N", 0.6667, 0.6667, 0.1234], ["N", 0.8333, 1.0, 0.1234], ["N", 0.6667, 0.1667, 0.1234], ["N", 0.8333, 0.5, 0.1234], ["N", 0.0, 0.8333, 0.1234], ["N", 1.0, 0.3333, 0.1234], ["Ga", 0.1667, 0.6667, 0.1649], ["Ga", 0.3333, 1.0, 0.1649], ["Ga", 0.1667, 0.1667, 0.1649], ["Ga", 0.3333, 0.5, 0.1649], ["Ga", 0.5, 0.8333, 0.1649], ["Ga", 0.5, 0.3333, 0.1649], ["Ga", 0.6667, 0.6667, 0.1649], ["Ga", 0.8333, 1.0, 0.1649], ["Ga", 0.6667, 0.1667, 0.1649], ["Ga", 0.8333, 0.5, 0.1649], ["Ga", 0.0, 0.8333, 0.1649], ["Ga", 1.0, 0.3333, 0.1649], ["N", 0.0, 0.5, 0.1784], ["N", 0.1667, 0.8333, 0.1784], ["N", 0.0, 0.0, 0.1784], ["N", 0.1667, 0.3333, 0.1784], ["N", 0.3333, 0.6667, 0.1784], ["N", 0.3333, 0.1667, 0.1784], ["N", 0.5, 0.5, 0.1784], ["N", 0.6667, 0.8333, 0.1784], ["N", 0.5, 0.0, 0.1784], ["N", 0.6667, 0.3333, 0.1784], ["N", 0.8333, 0.6667, 0.1784], ["N", 0.8333, 0.1667, 0.1784], ["Ga", 0.0, 0.5, 0.2198], ["Ga", 0.1667, 0.8333, 0.2198], ["Ga", 0.0, 0.0, 0.2198], ["Ga", 0.1667, 0.3333, 0.2198], ["Ga", 0.3333, 0.6667, 0.2198], ["Ga", 0.3333, 0.1667, 0.2198], ["Ga", 0.5, 0.5, 0.2198], ["Ga", 0.6667, 0.8333, 0.2198], ["Ga", 0.5, 0.0, 0.2198], ["Ga", 0.6667, 0.3333, 0.2198], ["Ga", 0.8333, 0.6667, 0.2198], ["Ga", 0.8333, 0.1667, 0.2198], ["N", 0.1667, 0.6667, 0.2333], ["N", 0.3333, 1.0, 0.2333], ["N", 0.1667, 0.1667, 0.2333], ["N", 0.3333, 0.5, 0.2333], ["N", 0.5, 0.8333, 0.2333], ["N", 0.5, 0.3333, 0.2333], ["N", 0.6667, 0.6667, 0.2333], ["N", 0.8333, 1.0, 0.2333], ["N", 0.6667, 0.1667, 0.2333], ["N", 0.8333, 0.5, 0.2333], ["N", 0.0, 0.8333, 0.2333], ["N", 1.0, 0.3333, 0.2333], ["H", 0.3333, 1.0, 0.2549], ["H", 0.1667, 0.1667, 0.2549], ["H", 0.3333, 0.5, 0.2549], ["H", 0.5, 0.8333, 0.2549], ["H", 0.6667, 0.6667, 0.2549], ["H", 0.6667, 0.1667, 0.2549], ["H", 0.8333, 0.5, 0.2549], ["H", 0.0, 0.8333, 0.2549], ["H", 1.0, 0.3333, 0.2549], ["O", 0.8737, 0.4252, 0.8009], ["O", 0.4806, 0.0913, 0.9076], ["O", 0.4393, 0.4861, 0.6313], ["La", 0.9024, 0.1374, 0.7168], ["O", 0.1722, 0.4672, 0.9129], ["O", 0.4156, 0.5107, 0.7435], ["O", 0.9354, 0.1342, 0.8139], ["O", 0.016, 0.1716, 0.9142], ["O", 0.1496, 0.5634, 0.7103], ["O", 0.5908, 0.2944, 0.8396], ["La", 0.9295, 0.1016, 0.8659], ["La", 0.5064, 0.0655, 0.8555], ["O", 0.9027, 0.6266, 0.7496], ["O", 0.5629, 0.0262, 0.8091], ["La", 0.466, 0.5572, 0.7942], ["O", 0.1882, 0.734, 0.9078], ["La", 0.8527, 0.6656, 0.799], ["La", 0.9095, 0.858, 0.6597], ["O", 0.8111, 0.6466, 0.6339], ["O", 0.8159, 0.2818, 0.7421], ["O", 0.4, 0.9114, 0.6974], ["O", 0.4879, 0.004, 0.6336], ["La", 0.0107, 0.4905, 0.7512], ["O", 0.0279, 0.8779, 0.9085], ["La", 0.5338, 0.8498, 0.6609], ["La", 0.0995, 0.6411, 0.668], ["O", 0.242, 0.5902, 0.7849], ["O", 0.0908, 0.8456, 0.6877], ["O", 0.959, 0.9261, 0.8451], ["La", 0.5998, 0.9764, 0.9239], ["O", 0.1627, 0.3549, 0.9627], ["O", 0.1401, 0.7967, 0.9621], ["La", 0.6434, 0.2765, 0.7896], ["O", 0.4385, 0.9246, 0.9607], ["O", 0.0684, 0.2663, 0.749], ["La", 0.1067, 0.0482, 0.803], ["O", 0.1161, 0.2269, 0.6891], ["O", 0.7459, 0.8982, 0.8983], ["La", 0.8356, 0.4127, 0.8562], ["O", 0.527, 0.1405, 0.7499], ["La", 0.5667, 0.3315, 0.9272], ["O", 0.5406, 0.7225, 0.6989], ["La", 0.0239, 0.8525, 0.7346], ["O", 0.0877, 0.0284, 0.9653], ["La", 0.2568, 0.9936, 0.9329], ["Sn", 0.2074, 0.3162, 0.9251], ["La", 0.7027, 0.7138, 0.8643], ["O", 0.9046, 0.8882, 0.7744], ["O", 0.8599, 0.4507, 0.6799], ["La", 0.3101, 0.012, 0.6593], ["O", 0.667, 0.5829, 0.9094], ["O", 0.0745, 0.5162, 0.8483], ["La", 0.9117, 0.3195, 0.9307], ["O", 0.5588, 0.7793, 0.7645], ["O", 0.887, 0.1837, 0.6306], ["La", 0.0924, 0.3719, 0.8118], ["O", 0.1371, 0.8239, 0.6328], ["O", 0.2786, 0.0648, 0.8445], ["O", 0.676, 0.317, 0.6318], ["O", 0.3902, 0.1674, 0.7007], ["La", 0.9367, 0.6522, 0.9279], ["La", 0.3111, 0.8207, 0.7991], ["La", 0.3691, 0.7019, 0.7303], ["O", 0.4529, 0.5567, 0.8507], ["Sn", 0.3564, 0.0155, 0.7294], ["O", 0.8575, 0.6345, 0.8523], ["O", 0.7493, 0.161, 0.6832], ["O", 0.3309, 0.8215, 0.8493], ["O", 0.7098, 0.3324, 0.9609], ["La", 0.2724, 0.2892, 0.731], ["O", 0.8082, 0.7003, 0.961], ["La", 0.2549, 0.6658, 0.9456], ["O", 0.6813, 0.7423, 0.816], ["La", 0.9, 0.9549, 0.9378], ["O", 0.462, 0.7094, 0.9181], ["O", 0.3196, 0.6839, 0.6372], ["La", 0.2795, 0.6057, 0.8717], ["O", 0.6289, 0.49, 0.781], ["Sn", 0.5956, 0.6615, 0.9375], ["O", 0.2207, 0.0662, 0.7513], ["O", 0.6191, 0.4782, 0.7017], ["La", 0.6561, 0.6577, 0.7305], ["La", 0.6636, 0.2904, 0.711], ["O", 0.4851, 0.4922, 0.9605], ["O", 0.0066, 0.4668, 0.6315], ["La", 0.729, 0.9444, 0.7932], ["La", 0.1734, 0.278, 0.6454], ["O", 0.388, 0.1869, 0.9613], ["O", 0.0433, 0.0435, 0.6314], ["O", 0.3366, 0.2754, 0.9059], ["O", 0.3365, 0.2032, 0.6331], ["O", 0.8189, 0.4329, 0.906], ["O", 0.2799, 0.3124, 0.8042], ["O", 0.105, 0.8225, 0.8075], ["O", 0.1488, 0.3025, 0.8568], ["La", 0.1036, 0.8329, 0.8596], ["La", 0.6067, 0.4671, 0.6544], ["O", 0.7552, 0.165, 0.8772], ["O", 0.0126, 0.514, 0.9601], ["O", 0.8621, 0.8969, 0.7077], ["O", 0.2555, 0.8326, 0.7498], ["Sn", 0.8315, 0.3045, 0.6515], ["La", 0.359, 0.3066, 0.8519], ["O", 0.6544, 0.8313, 0.9612], ["O", 0.8035, 0.118, 0.9586], ["O", 0.7035, 0.8434, 0.6335]]}, "definitions": "The barrier for holes is the channel's valence edge less the insulator's, and that for electrons is the insulator's conduction edge less the channel's. By our own rule, the glass's valence edge passes over one filled level for every 20 anions, which in oxides usually puts it 0.2 to 0.7 eV under the highest, and with nitrogen can put it further. Its conduction edge passes over up to as many empty levels that are spread over fewer than ten atoms.", "run_times": ["r²SCAN and HSE06 on the channel's crystal (4 atoms): 11 s on 16 vCPUs (Intel Xeon).", "melt, quench and vibrations of the glass with PET-MAD, 6 runs (92 atoms): 1,355 to 1,589 s each on 4 vCPUs (AMD EPYC).", "r²SCAN relaxation of the glass in the DFT code, 6 runs (92 atoms): 239 to 1,456 s each on 16 vCPUs (Intel Xeon).", "levels of the glass in the DFT code, once with HSE06 and twice with dielectric-dependent PBE0, 6 runs (92 atoms): 382 to 1,175 s each on 16 vCPUs (Intel Xeon).", "melt and quench of the insulator on the channel with PET-MAD, 10 runs (274 atoms): 1,127 to 1,970 s each on 16 vCPUs (AMD EPYC).", "r²SCAN relaxation of the stack in the DFT code, 10 runs (364 atoms): 390 to 1,751 s each on 16 vCPUs (Intel Xeon)."]}